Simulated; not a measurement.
{"formula": "HfV3C2As2", "space_group": "P3m1", "property": "orbital make-up of the electronic states", "method": {"name": "r²SCAN, with Löwdin's projections of the states", "program": "our DFT code", "known_error": "In our tests on 61 crystals, our DFT code and VASP agreed within 0.05 eV on a centre and 1 point on a share nine times in ten, but another choice of orbitals often changes a share by 10 to 60% of itself, and typically moves a centre by 0.1 eV, or by 0.3 for an early metal's d and 0.7 for a metal's p."}, "notes": ["Our DFT code projects the states on free atoms' orbitals, made orthogonal by Löwdin's method, and our own script averages over energy, so counts and shares are approximate.", "A shell's centre is the mean energy of the middle 80% of its filled states, over all its element's atoms, and its marks are the means around their 10% and 90% points. Its count includes its share of the bonds, so a formally empty shell has one too.", "Energies are from the Fermi level, and states are counted down to −17 eV. A shell may have gaps between its marks, so its centre is a mean and needn't be a level. Weight in a distant band can pull a mark far out, and the centre too.", "Densities of states are of both spins, and are converged to about 5%, except beside narrow peaks and in dips. Those at the Fermi level are averaged over about 0.1 eV, so beside a steep edge they take in its tail.", "The rest of the states lies in shells that aren't named, such as most elements' outer s, or in no orbital, as between the atoms. Most metals' empty p shells aren't projected on, so their neighbours' counts and shares take in part of that weight.", "These states are calculated without spin–orbit coupling, which would split Hf 5d."], "values": {"filled_shells": {"Hf 5d": {"electrons_per_atom": 3.1, "centre_eV": null, "lower_mark_eV": null, "upper_mark_eV": -0.9}, "V 3d": {"electrons_per_atom": 3.9, "centre_eV": -2.8, "lower_mark_eV": -6.8, "upper_mark_eV": -0.6}, "C 2p": {"electrons_per_atom": 3.3, "centre_eV": -4.28, "lower_mark_eV": -6.0, "upper_mark_eV": -2.8}, "As 4s": {"electrons_per_atom": 1.6, "centre_eV": -11.82, "lower_mark_eV": -13.5, "upper_mark_eV": -8.3}, "As 4p": {"electrons_per_atom": 3.6, "centre_eV": -4.01, "lower_mark_eV": -6.7, "upper_mark_eV": -1.4}}, "states_at_the_fermi_level_per_eV_per_atom": 0.31, "mean_states_per_eV_per_atom_in_ranges_from_the_fermi_level": {"−1.5 to 0 eV": 0.46, "−0.3 to 0 eV": 0.36, "0 to 0.3 eV": 0.35, "0 to 1.5 eV": 0.85}, "shares_at_the_fermi_level_percent": {"V 3d": 78, "Hf 5d": 8, "As 4p": 7, "C 2p": 4, "As 4s": 1, "the rest": 2}, "states_at_the_fermi_level_per_eV_per_atom_of_its_element": {"Hf 5d": 0.18, "V 3d": 0.63, "C 2p": 0.054, "As 4s": 0.012, "As 4p": 0.086}}, "structure": {"cell": {"a": 3.192, "c": 11.534}, "sites": [["Hf", "1a", 0, 0, 0], ["V", "1a", 0, 0, 0.3246], ["V", "1b", "1/3", "2/3", 0.5001], ["V", "1b", "1/3", "2/3", 0.8021], ["C", "1c", "2/3", "1/3", 0.4132], ["C", "1c", "2/3", "1/3", 0.8901], ["As", "1a", 0, 0, 0.6517], ["As", "1b", "1/3", "2/3", 0.177]], "relaxed_in": "r²SCAN", "starting_structure": "a calculated one from the Open Quantum Materials Database"}, "ground_state": {"method": "r²SCAN", "program": "our DFT code", "energy_above_hull_meV_per_atom": 53, "magnetic_order": "none"}, "notes_on_the_results": {"notes": ["Part of Hf 5d lies far down, among the s bands, which pull its lower mark down to −10.5 eV, and can pull its centre too, which comes out at −4.00 eV, so neither is given as a value.", "Within 1.5 eV of the Fermi level the density of states, per eV and atom and averaged over about 0.1 eV, is highest (1.49) at +1.05 eV. Within 1.5 eV of the Fermi level it is lowest (0.22) at −0.45 eV."]}, "run_times": {"this_property": ["Our DFT code, r²SCAN single point with density of states (8 atoms, 507 k-points, 3,456-point k-mesh for the density of states): 26 s on 16 vCPUs (AMD EPYC)."]}}